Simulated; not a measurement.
{"formula": "KDySiS4", "space_group": "P2_1", "property": "electric field gradients and quadrupole couplings", "method": {"name": "r²SCAN", "program": "our DFT code", "known_error": "In our tests on 74 crystals, 83 quadrupole couplings of various elements lay typically 10% from the measured ones, and within 25% four times in five, though small ones can be far off."}, "notes": ["The gradients are for atoms at rest. Vzz is the tensor's principal value of largest size. A coupling is the size of eQVzz/h, for the isotope's tabulated quadrupole moment Q (Stone, IAEA, INDC(NDS)-0833, 2021). A site's number counts its element's sites in the structure's order.", "Any hyperfine field from the 4f moments of Dy is left out.", "The remaining notes are on the crystal's structure and ground state.", "Dy is calculated as trivalent, with its 4f electrons held in the core, so their moment and levels are left out. Its PAW file is pslibrary's, regenerated with an added f projector that was set by agreement with VASP.", "The gap in r²SCAN is usually too narrow, but the 4f levels that are left out, above all Pr's and Tb's, can really lie inside a wide gap, and make the real one narrower still."], "caution": "Some of these results are doubtful; see the notes after them.", "structure": {"cell": {"a": 6.395, "b": 6.61, "c": 8.591, "beta": 107.43}, "sites": [["K", "2a", 0.2316, 0, 0.4351], ["Dy", "2a", 0.2708, 0.0213, 0.9501], ["Si", "2a", 0.2781, 0.4843, 0.1747], ["S", "2a", 0.079, 0.4297, 0.9322], ["S", "2a", 0.0808, 0.4852, 0.3305], ["S", "2a", 0.4755, 0.7492, 0.2013], ["S", "2a", 0.4807, 0.7524, 0.7789]], "relaxed_in": "r²SCAN", "starting_structure": "a guess, made by putting other elements into another crystal's structure, and relaxing or resizing it with learned potentials"}, "values": {"sites": {"K": {"Vzz_1e21_V_per_m2": 0.87, "asymmetry": 0.42, "Vzz_axis": "at 52° to its shortest bond (to S)", "isotope": "39K", "quadrupole_coupling_size_MHz": 1.27, "highest_NQR_line_MHz": 0.653}, "Dy": {"Vzz_1e21_V_per_m2": null}, "Si": {"Vzz_1e21_V_per_m2": -1.09, "asymmetry": 0.61}, "S1": {"Vzz_1e21_V_per_m2": 8.6, "asymmetry": 0.42, "isotope": "33S", "quadrupole_coupling_size_MHz": 14.4, "highest_NQR_line_MHz": 7.42}, "S2": {"Vzz_1e21_V_per_m2": 10.1, "asymmetry": 0.32, "isotope": "33S", "quadrupole_coupling_size_MHz": 16.9, "highest_NQR_line_MHz": 8.6}, "S3": {"Vzz_1e21_V_per_m2": 8.87, "asymmetry": 0.1, "isotope": "33S", "quadrupole_coupling_size_MHz": 14.9, "highest_NQR_line_MHz": 7.46}, "S4": {"Vzz_1e21_V_per_m2": 8.13, "asymmetry": 0.18, "isotope": "33S", "quadrupole_coupling_size_MHz": 13.6, "highest_NQR_line_MHz": 6.86}}}, "ground_state": {"method": "r²SCAN", "program": "our DFT code", "energy_above_hull_meV_per_atom": 0, "magnetic_order_without_4f_moments": "none"}, "notes_on_the_results": {"notes": ["In 10²¹ V/m², Vzz comes out as +7.54 (asymmetry 0.88) at Dy. That isn't given as a value, since the 4f electrons are frozen as a round shell, which leaves out their own gradient.", "Where the asymmetry is near 1, Vzz's sign and axis say little."]}, "run_times": {"this_property": ["Our DFT code, r²SCAN single point with electric field gradients (14 atoms, 120 k-points): 12 s on 16 vCPUs (Intel Xeon)."]}}